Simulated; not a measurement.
{"formula": "CrTa4S8", "space_group": "P6_3/mmc", "property": "relaxed structure and formation energy", "method": {"name": "r²SCAN", "program": "dft", "known_error": "On magnetic metals in our tests, it missed measured formation enthalpies by 0.08 eV per atom and volumes by 2% on average. Its competing phases and elements may have used any of our builds. Put on one zero, their energies agreed within 0.13 meV per atom in nine of ten, but about one magnetic run in fifty ended in another state."}, "notes": ["A learned potential took the relaxation's first steps, and DFT finished it. No distortion of lower symmetry was looked for, except any that an order of spins or orbitals brings, so the crystal may be unstable against one.", "The values with spin–orbit coupling rest on a further run, with no atom moved and the spins started along c. All the others leave it out.", "The hull is built from a list of measured and predicted phases of these elements, in the same method. Most of those were relaxed by a learned potential and then loosely by DFT, which in a few left the potential's cell as it was.", "In our tests the cohesive energies of 22 transition metals missed by 0.4 eV per atom on average, and a compound carries its elements' errors in proportion.", "The states at the Fermi level are averaged over about 0.1 eV.", "A label such as Ta1 counts that element's sites, in the structure's order.", "The formation energy is relative to antiferromagnetic bcc Cr, bcc Ta and orthorhombic S₈.", "Our list of phases has no other structure of this formula, so none was compared.", "Without a U, r²SCAN can turn an insulating sulfide or selenide with moments into a metal, as r²SCAN did GaV₄S₈ in our tests, though most such metals had no gap in HSE06 either.", "r²SCAN can give a metal moments that are too large, or that the real one lacks, and can choose the wrong order."], "structure": {"cell": {"a": 6.644, "c": 12.163}, "sites": [["Cr", "2a", 0, 0, 0], ["Ta", "2b", 0, 0, 0.25], ["Ta", "6h", 0.4936, 0.9872, 0.25], ["S", "4f", "1/3", "2/3", 0.1186], ["S", "12k", 0.1668, 0.3336, 0.6221]], "relaxed_in": "r²SCAN", "before_relaxation": {"source": "a guess, made by putting other elements into another crystal's structure, and relaxing or resizing it with learned potentials", "space_group": "P6_3/mmc", "cell": {"a": 6.648, "c": 12.025}, "sites": [["Cr", "2a", 0, 0, 0], ["Ta", "2b", 0, 0, 0.25], ["Ta", "6h", 0.4921, 0.9842, 0.25], ["S", "4f", "1/3", "2/3", 0.1164], ["S", "12k", 0.1684, 0.3368, 0.621]]}}, "values": {"formation_energy_eV_per_atom": -1.266, "energy_above_hull_meV_per_atom": 0, "cohesive_energy_eV_per_atom": 5.8, "band_gap_eV": 0.0, "states_at_fermi_level_per_eV_per_atom": 0.22, "unenhanced_sommerfeld_coefficient_mJ_per_K2_per_mol_of_atoms": 0.52, "density_g_per_cm3": 7.37, "volume_Å3_per_atom": 17.88, "magnetic_order": "antiferromagnetic", "kind_of_order_is_decided_in_this_method": true, "net_moment_μB_per_formula_unit": 0.0, "formation_energy_with_spin_orbit_eV_per_atom": -1.26, "band_gap_with_spin_orbit_eV": 0.0, "states_at_fermi_level_with_spin_orbit_per_eV_per_atom": 0.2, "dimensions_of_bonding": 3, "is_polar": false, "nearest_neighbours_Å": {"Cr–S": 2.43, "Ta–S": 2.44}, "neighbours": {"Cr": "6 S at 2.43 Å and 2 Ta at 3.04 Å [CrS₆ octahedron, angles 86 to 94°]", "Ta1": "6 S at 2.47 Å, 2 Cr at 3.04 Å and 6 Ta at 3.32 Å [TaS₆ trigonal prism]", "Ta2": "6 S (2 at 2.44 and 4 at 2.50 Å) and 6 Ta (2 at 3.19, 2 at 3.32 and 2 at 3.45 Å) [TaS₆ trigonal prism]", "S1": "3 Ta at 2.44 Å", "S2": "1 Cr at 2.43 Å and 3 Ta (1 at 2.47 and 2 at 2.50 Å)"}, "lowest_mixture_of_other_formulas": [{"formula": "CrTa3S6", "space_group": "P6_322", "share_of_atoms": 0.769, "formation_energy_eV_per_atom": -1.262, "structure_is_from": "the Materials Project"}, {"formula": "TaS2", "space_group": "P6_3/mmc", "share_of_atoms": 0.231, "formation_energy_eV_per_atom": -1.2, "structure_is_from": "the Materials Project"}], "energy_above_that_mixture_meV_per_atom": -18}, "notes_on_the_results": {"notes": ["Through its 6 S, Cr shares faces with 2 Ta, and corners with 12 Ta. Through its 6 S, Ta1 shares faces with 2 Cr, and edges with 6 Ta. Through its 6 S, Ta2 shares edges with 6 Ta, and corners with 4 Cr.", "The relaxed crystal is itself among the listed phases, one built by analogy with a form of MnTa₄S₈."]}, "run_times": {"relaxation_and_ground_state": ["The learned potential PET-OMat, first guess at the structure, which DFT may not use (26 atoms): 11 s on 4 vCPUs (AMD EPYC).", "r²SCAN single point, 2 runs (26 atoms): 19 s (144 k-points, light settings) and 24 s (32 k-points, spin-polarised) on 4 vCPUs (AMD EPYC).", "r²SCAN single point, 12 runs (spin-polarised): from 8 s (26 atoms, 75 k-points, light settings) to 73 s (52 atoms, 72 k-points, light settings) on 16 vCPUs (AMD EPYC), summing to 6.5 min.", "r²SCAN relaxation, 4 runs (spin-polarised): from 38 s (26 atoms, 240 k-points, 2 steps) to 49 s (52 atoms, 54 k-points, 5 steps) on 16 vCPUs (AMD EPYC), summing to 2.8 min.", "r²SCAN single point with band energies (52 atoms, 128 k-points, bands at 68 k-points, spin-polarised): 98 s on 16 vCPUs (AMD EPYC).", "r²SCAN single point with density of states (52 atoms, 45 k-points, 360-point k-mesh for the density of states, spin-polarised): 1.7 min on 16 vCPUs (AMD EPYC).", "r²SCAN+SOC single point with density of states (52 atoms, 45 k-points, 360-point k-mesh for the density of states): 7.2 min on 16 vCPUs (AMD EPYC).", "Together these used 5.4 vCPU-hours."]}}